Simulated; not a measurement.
{"formula": "ScPaTe4", "space_group": "C2/m", "property": "one free layer's structure and bands, and the energy to peel it off the crystal", "method": {"name": "r²SCAN+rVV10, with HSE06 for the gap that is marked so", "program": "dft", "known_error": "In our tests its exfoliation energies lay within the wide scatter of measurements for three crystals and 35% under the one measurement for a fourth, the gaps of 11 monolayers were on average a fifth narrower than tunnelling spectra give on a substrate (which itself narrows them), and the ionisation energies of three dichalcogenides were within 0.15 eV of the usual values on a substrate, so that with the narrow gaps their affinities came out 0.4 to 0.6 eV too large, while wide-gap BN's ionisation energy was 1.5 eV too small. Those tests were all without HSE06."}, "notes": ["X lies along the layer's a, and Y along its b.", "The layer's other figures leave out spin–orbit coupling.", "The shortest contact between the crystal's layers is Te–Te.", "The layer was relaxed with about 14 Å of vacuum between its images, keeping its symmetry, and wasn't tested for distortions or unstable vibrations. Its cell is converged to about 0.3% by its stress, with any steps made between relaxations in fixed cells.", "The space group and the ground state are the bulk crystal's, as are the sizes of the errors in the later notes, though their warnings about the method hold for the layer too.", "The remaining notes are on the crystal's structure and ground state.", "Few compounds of Pa have been made, so a missing competing phase is likelier than usual.", "Without spin–orbit coupling, a narrow gap in r²SCAN+rVV10 of a compound of Sb, Te, Hg or Tl can be too wide as well as too narrow.", "With spin–orbit coupling a gap in r²SCAN+rVV10 is usually too narrow, so it needn't be nearer the real one than the gap without."], "caution": "Some of these results are doubtful; see the notes after them.", "values": {"exfoliation_energy_meV_per_Å2": 17.7, "exfoliation_energy_meV_per_atom": 90, "exfoliation_energy_from_a_better_stacking_meV_per_Å2": 18.0, "layer_band_gap_eV": 1.12, "layer_gap_is_direct": true, "layer_valence_top_at": "Y", "layer_conduction_bottom_at": "Y", "layer_band_gap_hse06_eV": 1.76, "layer_band_gap_with_spin_orbit_eV": 0.88, "layer_ionisation_energy_eV": 5.94, "layer_electron_affinity_eV": 4.82, "layer_magnetic_order": "none", "layer_thickness_between_outermost_nuclei_Å": 3.5, "layer_strain_when_freed_percent": 0.2, "layer_spacing_in_the_crystal_Å": 6.75, "shortest_contact_between_layers_Å": 4.03}, "structure": {"free_layer": {"layer_group_in_its_standard_setting": "p2/m11", "cell": {"a": 4.259, "b": 7.193, "gamma": 90.0}, "columns": ["element", "x", "y", "height_Å"], "atoms": [["Sc", 0.0, 0.0, 0.0], ["Pa", 0.5, 0.5, 0.0], ["Te", 0.0, 0.6714, -1.752], ["Te", 0.5, 0.161, -1.679], ["Te", 0.5, 0.839, 1.679], ["Te", 0.0, 0.3286, 1.752]], "relaxed_in": "r²SCAN+rVV10"}, "bulk_crystal": {"cell": {"a": 15.273, "b": 4.25, "c": 7.178, "beta": 117.86}, "sites": [["Sc", "2a", 0, 0, 0], ["Pa", "2d", 0, 0.5, 0.5], ["Te", "4i", 0.13, 0, 0.458], ["Te", "4i", 0.375, 0, 0.037]], "relaxed_in": "r²SCAN+rVV10", "starting_structure": "a calculated one from the Alexandria database"}}, "ground_state": {"method": "r²SCAN+rVV10", "program": "dft", "energy_above_hull_meV_per_atom": 27, "magnetic_order": "none"}, "notes_on_the_results": {"notes": ["By an estimate from runs of rigid layers, the crystal would gain 0.3 meV/Å² by sliding its layers to another stacking.", "Where the edges lie is less sure than the gap, since other valleys may come close.", "In HSE06, by the DFT code, at the same positions and without spin–orbit coupling, the layer's gap is 1.76 eV, direct or nearly so. The crystal's gap in HSE06 is 1.43 eV.", "In the DFT code's r²SCAN+rVV10, the layer's gap is 0.88 eV with spin–orbit coupling and 1.12 eV without."]}, "run_times": {"this_property": ["r²SCAN+rVV10 single point, 11 runs (6 atoms): from 7 s (12 k-points, cell with vacuum) to 40 s (240 k-points) on 4 vCPUs (Intel Xeon), summing to 5.2 min.", "r²SCAN+rVV10 single point (6 atoms, 240 k-points): 8 s on 16 vCPUs (AMD EPYC).", "r²SCAN+rVV10 relaxation in a fixed cell, 4 runs (6 atoms, 40 k-points, cell with vacuum): from 8 s to 16 s (both of those: 4 steps) on 16 vCPUs, summing to 47 s.", "r²SCAN+rVV10 single point with band energies, 4 runs (6 atoms, bands at 44 k-points, cell with vacuum): from 10 s (24 k-points) to 37 s (16 k-points) on 16 vCPUs (Intel Xeon), summing to 90 s.", "r²SCAN+rVV10 single point with band energies, 2 runs (6 atoms, bands at 34 k-points, cell with vacuum): 39 s (16 k-points) and 50 s (24 k-points) on 4 vCPUs (Intel Xeon).", "HSE06 single point with band energies (6 atoms, 30 k-points, bands at 6 k-points): 3.8 min on 32 vCPUs (Intel Xeon).", "HSE06 single point with band energies (6 atoms, 80 k-points, bands at 5 k-points): 73 s on 16 vCPUs (AMD EPYC).", "r²SCAN+rVV10+SOC single point with band energies, 2 runs (6 atoms, 12 k-points, cell with vacuum): 12 s (bands at 11 k-points) and 16 s (with a search for the band edges over many further k-points) on 16 vCPUs (Intel Xeon).", "Together these used 3.5 vCPU-hours."]}}